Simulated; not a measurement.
{"series": "Permittivity and gap: rutile TiO₂ with 1 M for Ti and 1 interstitial H in 16 formula units, in the lowest arrangement found, stress-free", "what_changes": "M", "about": "These values are gathered from the members' own records, and the series may have further members that aren't given here. A pair of members is compared in the methods that have both. The methods disagree on it if two put it in opposite orders, each by more than any stated margin, and it's otherwise too close to tell if one is within that margin. Signs are counted likewise. A percentage is null where the mean size is within the margin. Agreement between methods doesn't show that they're right.", "quantities": [{"quantity": "1000 over the mean static permittivity", "methods_and_checks": ["DFT in VASP at 0 K, in small ordered cells, from structures that the learned potential PET-MAD proposed. Each functional has its own relaxations. A ferroelectric cell's permittivity is that of one frozen domain. So a dopant or strain that makes it more polar can lower it here, and yet raise it at room temperature, by bringing the Curie point nearer. No such permittivity has a check against measurements. Of the checks against measurements that bear on such cells, r²SCAN+rVV10 passed 1 and missed 3, as the members' records say. It missed the check of changes with doping and alloying. A doped cell is one arrangement in one shape of cell, either of which can decide the sign of a change. Undoped rutile TiO₂ is much too soft here. Its permittivity in r²SCAN+rVV10 is about 270 along a and 440 along c, against a measured 90 and 167 at room temperature, and 115 and 251 at 4 K (Samara and Peercy). So it probably turns polar too readily with strain or dopants. In PBEsol even the stress-free crystal distorts, by its vibration at (½, ½, ¼), which the real one doesn't."], "members": [{"member": "Al", "note": "By formal charges, its ions' shifts give a polarisation in µC/cm² of 6 in r²SCAN+rVV10, 6.6 in PBEsol and 5.1 in the LDA. Its own record lists a doubt.", "r²SCAN+rVV10": 6.1, "PBEsol": 3.7, "LDA": 7.2}, {"member": "B", "note": "By formal charges, its ions' shifts give a polarisation in µC/cm² of 19.8 in r²SCAN+rVV10, 20.4 in PBEsol and 20.2 in the LDA. Its own record lists a doubt.", "r²SCAN+rVV10": 7.2, "PBEsol": 5.4, "LDA": 8.4}, {"member": "Bi", "note": "By formal charges, its ions' shifts give a polarisation in µC/cm² of 6.4 in r²SCAN+rVV10, 10.7 in PBEsol and 4.6 in the LDA. Its own record lists a doubt.", "r²SCAN+rVV10": 3.0, "PBEsol": 3.0, "LDA": 4.6}, {"member": "Dy", "note": "By formal charges, its ions' shifts give a polarisation in µC/cm² of 7.4 in r²SCAN+rVV10, 10.1 in PBEsol and 7.2 in the LDA. Its own record lists a doubt.", "r²SCAN+rVV10": 4.6, "PBEsol": 4.3, "LDA": 5.9}, {"member": "Er", "note": "By formal charges, its ions' shifts give a polarisation in µC/cm² of 6.7 in r²SCAN+rVV10, 9.4 in PBEsol and 5.5 in the LDA. Its own record lists a doubt.", "r²SCAN+rVV10": 4.3, "PBEsol": 4.0, "LDA": 5.3}, {"member": "Ga", "note": "By formal charges, its ions' shifts give a polarisation in µC/cm² of 2.4 in r²SCAN+rVV10, 3 in PBEsol and 2.5 in the LDA. Its own record lists a doubt.", "r²SCAN+rVV10": 5.2, "PBEsol": 2.8, "LDA": 6.3}, {"member": "Gd", "note": "By formal charges, its ions' shifts give a polarisation in µC/cm² of 8.9 in r²SCAN+rVV10, 11.2 in PBEsol and 8.7 in the LDA. Its own record lists a doubt.", "r²SCAN+rVV10": 5.8, "PBEsol": 5.1, "LDA": 6.4}, {"member": "In", "note": "By formal charges, its ions' shifts give a polarisation in µC/cm² of 5.7 in r²SCAN+rVV10, 8 in PBEsol and 4.3 in the LDA. Its own record lists a doubt.", "r²SCAN+rVV10": 4.8, "PBEsol": 4.2, "LDA": 5.9}, {"member": "La", "note": "By formal charges, its ions' shifts give a polarisation in µC/cm² of 10.4 in r²SCAN+rVV10, 11.8 in PBEsol and 10 in the LDA. Its own record lists a doubt.", "r²SCAN+rVV10": 5.8, "PBEsol": 4.6, "LDA": 6.2}, {"member": "Lu", "note": "By formal charges, its ions' shifts give a polarisation in µC/cm² of 6.2 in r²SCAN+rVV10, 8.8 in PBEsol and 4.7 in the LDA. Its own record lists a doubt.", "r²SCAN+rVV10": 4.6, "PBEsol": 4.3, "LDA": 5.4}, {"member": "Nd", "note": "By formal charges, its ions' shifts give a polarisation in µC/cm² of 11 in r²SCAN+rVV10, 13 in PBEsol and 10.4 in the LDA. Its own record lists a doubt.", "r²SCAN+rVV10": 6.6, "PBEsol": 5.4, "LDA": 6.8}, {"member": "Sc", "note": "By formal charges, its ions' shifts give a polarisation in µC/cm² of 5.3 in r²SCAN+rVV10, 7.8 in PBEsol and 3.8 in the LDA. Its own record lists a doubt.", "r²SCAN+rVV10": 4.8, "PBEsol": 4.8, "LDA": 5.8}, {"member": "Y", "note": "By formal charges, its ions' shifts give a polarisation in µC/cm² of 7.1 in r²SCAN+rVV10, 9.8 in PBEsol and 6.2 in the LDA. Its own record lists a doubt.", "r²SCAN+rVV10": 4.4, "PBEsol": 4.0, "LDA": 5.4}], "agreement": {"margin": 0.3, "all methods": {"on_each_member's_sign": {"agree": 13, "disagree": 0}, "on_each_pair's_order": {"agree": 38, "disagree": 13, "too_close_to_tell": 27}}, "PBEsol against r²SCAN+rVV10": {"on_each_member's_sign": {"agree": 13, "disagree": 0}, "on_each_pair's_order": {"agree": 42, "disagree": 10, "too_close_to_tell": 26}, "mean_difference": -0.892, "mean_absolute_difference_as_percent_of_the_mean_size": 17.3, "mean_absolute_difference_in_changes_between_members_as_percent_of_their_mean_size": 74.5}, "LDA against r²SCAN+rVV10": {"on_each_member's_sign": {"agree": 13, "disagree": 0}, "on_each_pair's_order": {"agree": 59, "disagree": 1, "too_close_to_tell": 18}, "mean_difference": 0.954, "mean_absolute_difference_as_percent_of_the_mean_size": 18.5, "mean_absolute_difference_in_changes_between_members_as_percent_of_their_mean_size": 33.1}}}, {"quantity": "the permittivity between fields of ±1 MV/cm along the most polarisable axis", "methods_and_checks": ["DFT in VASP at 0 K, in small ordered cells, from structures that the learned potential PET-MAD proposed. Each functional has its own relaxations. Of the checks against measurements that bear on such cells, r²SCAN+rVV10 passed none and missed 1, as the members' records say. A doped cell is one arrangement in one shape of cell, either of which can decide the sign of a change."], "members": [{"member": "Al", "note": "Its own record lists a doubt.", "r²SCAN+rVV10": 193.0, "PBEsol": 252.0, "LDA": 175.0}, {"member": "B", "note": "Its own record lists a doubt.", "r²SCAN+rVV10": 154.0, "PBEsol": 200.0, "LDA": 143.0}, {"member": "Bi", "note": "Its own record lists a doubt.", "r²SCAN+rVV10": 276.0, "PBEsol": 355.0, "LDA": 239.0}, {"member": "Dy", "note": "The field switches it in r²SCAN+rVV10 and PBEsol. Its own record lists a doubt.", "r²SCAN+rVV10": 267.0, "PBEsol": 336.0, "LDA": 223.0}, {"member": "Er", "note": "The field switches it in PBEsol. Its own record lists a doubt.", "r²SCAN+rVV10": 264.0, "PBEsol": 336.0, "LDA": 227.0}, {"member": "Ga", "note": "Its own record lists a doubt.", "r²SCAN+rVV10": 221.0, "PBEsol": 292.0, "LDA": 199.0}, {"member": "Gd", "note": "The field switches it in every functional. Its own record lists a doubt.", "r²SCAN+rVV10": 260.0, "PBEsol": 323.0, "LDA": 222.0}, {"member": "In", "note": "Its own record lists a doubt.", "r²SCAN+rVV10": 241.0, "PBEsol": 311.0, "LDA": 213.0}, {"member": "La", "note": "The field switches it in every functional. Its own record lists a doubt.", "r²SCAN+rVV10": 284.0, "PBEsol": 350.0, "LDA": 248.0}, {"member": "Lu", "note": "The field switches it in PBEsol. Its own record lists a doubt.", "r²SCAN+rVV10": 256.0, "PBEsol": 327.0, "LDA": 223.0}, {"member": "Nd", "note": "The field switches it in every functional. Its own record lists a doubt.", "r²SCAN+rVV10": 265.0, "PBEsol": 326.0, "LDA": 232.0}, {"member": "Sc", "note": "The field switches it in PBEsol. Its own record lists a doubt.", "r²SCAN+rVV10": 240.0, "PBEsol": 310.0, "LDA": 211.0}, {"member": "Y", "note": "The field switches it in r²SCAN+rVV10 and PBEsol. Its own record lists a doubt.", "r²SCAN+rVV10": 271.0, "PBEsol": 340.0, "LDA": 230.0}], "agreement": {"margin": 7.4, "all methods": {"on_each_member's_sign": {"agree": 13, "disagree": 0}, "on_each_pair's_order": {"agree": 60, "disagree": 1, "too_close_to_tell": 17}}, "PBEsol against r²SCAN+rVV10": {"on_each_member's_sign": {"agree": 13, "disagree": 0}, "on_each_pair's_order": {"agree": 64, "disagree": 0, "too_close_to_tell": 14}, "mean_difference": 66.6, "mean_absolute_difference_as_percent_of_the_mean_size": 27.1, "mean_absolute_difference_in_changes_between_members_as_percent_of_their_mean_size": 21.9}, "LDA against r²SCAN+rVV10": {"on_each_member's_sign": {"agree": 13, "disagree": 0}, "on_each_pair's_order": {"agree": 62, "disagree": 0, "too_close_to_tell": 16}, "mean_difference": -31.3, "mean_absolute_difference_as_percent_of_the_mean_size": 12.8, "mean_absolute_difference_in_changes_between_members_as_percent_of_their_mean_size": 27.6}}}, {"quantity": "the gap, in eV", "methods_and_checks": ["DFT in VASP at 0 K, in small ordered cells, from structures that the learned potential PET-MAD proposed. Each functional has its own relaxations, but for the hybrids and any G₀W₀, which are on the r²SCAN+rVV10 structures. Of the checks against measurements that bear on such cells, HSE06 passed 1 and missed none, as the members' records say. A doped cell is one arrangement in one shape of cell, either of which can decide the sign of a change."], "members": [{"member": "Al", "note": "Its own record lists a doubt.", "r²SCAN+rVV10": 2.29, "PBEsol": 1.93, "LDA": 1.92, "HSE06": 3.48, "dielectric-dependent hybrid": 3.18}, {"member": "B", "note": "Its own record lists a doubt.", "r²SCAN+rVV10": 2.32, "PBEsol": 1.96, "LDA": 1.93, "HSE06": 3.51, "dielectric-dependent hybrid": 3.21}, {"member": "Bi", "note": "Its own record lists a doubt.", "r²SCAN+rVV10": 1.63, "PBEsol": 1.48, "LDA": 1.36, "HSE06": 2.51, "dielectric-dependent hybrid": 2.37}, {"member": "Dy", "note": "Its own record lists a doubt.", "r²SCAN+rVV10": 2.3, "PBEsol": 1.96, "LDA": 1.93, "HSE06": 3.49, "dielectric-dependent hybrid": 3.19}, {"member": "Er", "note": "Its own record lists a doubt.", "r²SCAN+rVV10": 2.29, "PBEsol": 1.96, "LDA": 1.93, "HSE06": 3.49, "dielectric-dependent hybrid": 3.19}, {"member": "Ga", "note": "Its own record lists a doubt.", "r²SCAN+rVV10": 2.32, "PBEsol": 1.97, "LDA": 1.94, "HSE06": 3.5, "dielectric-dependent hybrid": 3.18}, {"member": "Gd", "note": "Its own record lists a doubt.", "r²SCAN+rVV10": 2.31, "PBEsol": 1.98, "LDA": 1.94, "HSE06": 3.5, "dielectric-dependent hybrid": 3.2}, {"member": "In", "note": "Its own record lists a doubt.", "r²SCAN+rVV10": 2.32, "PBEsol": 1.98, "LDA": 1.95, "HSE06": 3.51, "dielectric-dependent hybrid": 3.2}, {"member": "La", "note": "Its own record lists a doubt.", "r²SCAN+rVV10": 2.31, "PBEsol": 1.98, "LDA": 1.93, "HSE06": 3.49, "dielectric-dependent hybrid": 3.2}, {"member": "Lu", "note": "Its own record lists a doubt.", "r²SCAN+rVV10": 2.29, "PBEsol": 1.96, "LDA": 1.94, "HSE06": 3.49, "dielectric-dependent hybrid": 3.18}, {"member": "Nd", "note": "Its own record lists a doubt.", "r²SCAN+rVV10": 2.32, "PBEsol": 1.98, "LDA": 1.94, "HSE06": 3.51, "dielectric-dependent hybrid": 3.21}, {"member": "Sc", "note": "Its own record lists a doubt.", "r²SCAN+rVV10": 2.28, "PBEsol": 1.95, "LDA": 1.94, "HSE06": 3.47, "dielectric-dependent hybrid": 3.16}, {"member": "Y", "note": "Its own record lists a doubt.", "r²SCAN+rVV10": 2.3, "PBEsol": 1.96, "LDA": 1.93, "HSE06": 3.48, "dielectric-dependent hybrid": 3.18}], "agreement": {"margin": 0.02, "all methods": {"on_each_member's_sign": {"agree": 13, "disagree": 0}, "on_each_pair's_order": {"agree": 12, "disagree": 0, "too_close_to_tell": 66}}, "PBEsol against r²SCAN+rVV10": {"on_each_member's_sign": {"agree": 13, "disagree": 0}, "on_each_pair's_order": {"agree": 20, "disagree": 0, "too_close_to_tell": 58}, "mean_difference": -0.325, "mean_absolute_difference_as_percent_of_the_mean_size": 14.4, "mean_absolute_difference_in_changes_between_members_as_percent_of_their_mean_size": 33.7}, "LDA against r²SCAN+rVV10": {"on_each_member's_sign": {"agree": 13, "disagree": 0}, "on_each_pair's_order": {"agree": 13, "disagree": 0, "too_close_to_tell": 65}, "mean_difference": -0.362, "mean_absolute_difference_as_percent_of_the_mean_size": 16.1, "mean_absolute_difference_in_changes_between_members_as_percent_of_their_mean_size": 23.9}, "HSE06 against r²SCAN+rVV10": {"on_each_member's_sign": {"agree": 13, "disagree": 0}, "on_each_pair's_order": {"agree": 20, "disagree": 0, "too_close_to_tell": 58}, "mean_difference": 1.17, "mean_absolute_difference_as_percent_of_the_mean_size": 51.7, "mean_absolute_difference_in_changes_between_members_as_percent_of_their_mean_size": 45.4}, "dielectric-dependent hybrid against r²SCAN+rVV10": {"on_each_member's_sign": {"agree": 13, "disagree": 0}, "on_each_pair's_order": {"agree": 21, "disagree": 0, "too_close_to_tell": 57}, "mean_difference": 0.875, "mean_absolute_difference_as_percent_of_the_mean_size": 38.8, "mean_absolute_difference_in_changes_between_members_as_percent_of_their_mean_size": 26.1}}}]}